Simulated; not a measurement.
{"material": "Hf0.5Zr0.5O2 with Gd on 6.25% of the cation sites and compensating vacancies on 1.56% of the O sites, as a (111) film at +2% biaxial strain", "series": ["Hf0.5Zr0.5O2 with 2 X on cation sites and 1 anion vacancy, in a cell of 32 formula units, as a (111) film at +2% strain: the element X changes", "Hf0.5Zr0.5O2 with 2 Gd on cation sites and 1 anion vacancy, in a cell of 32 formula units, as a (111) film: the strain changes", "Fluorite oxides with 2 Gd on cation sites and 1 anion vacancy, in a cell of 32 formula units, as a (111) film at +2% strain: the host changes", "Hf0.5Zr0.5O2 with 2n Gd on cation sites and n anion vacancies, in a cell of 32 formula units, as a (111) film at +2% strain: the number n changes"], "method": "Plane-wave PAW DFT in our DFT code, with static nuclei, in a neutral periodic cell of 32 formula units, Hf15Zr15Gd2O63. Structures were searched with the learned potential PET-MAD, which also proposed the steps, and relaxed on r²SCAN+rVV10's forces at the k-point (¼, ¼, ¼). Values in r²SCAN, PBEsol and LDA are each relaxed again in that functional, on its own lattice, and HSE06's are single points on the r²SCAN+rVV10 structures. Energies, gaps and charges are taken on four k-points that include Γ, after a search for lower electronic states, which also tries spin in the main method, and in the others if the gap is narrow. A gap is between the last filled and the first empty level there, a defect's included. The smooth cutoff is centred at 570 eV, or 510 eV in HSE06. The film is a bulk cell with no surfaces, whose plane is held at this strain from the same composition's stress-free polar phase (positive is tensile). It can stretch and shear out of that plane. The polar phase's long axis is a, its polar and spacer layers alternate along b, and its polar axis is c. Space groups are those of the pure oxides. The starting state was tested for a plateau by relaxing its atoms further, towards 0.001 eV/Å, and then its cell if they moved, and any fall of over 0.5 meV per formula unit was kept. The reversed states and any minimum on a route weren't tested so. The cations are in one fixed quasi-random arrangement. The 4f shell of Gd is held in the core. Coordinations are Hoppe's effective ones, with their weighted bond lengths. The dopants' and vacancies' sites aren't searched again in the reversed state, so it can differ in energy. Uniform reversal is a climbing elastic band on which the rows of anions along c are held in step, as is the ions' net shift along a and b. The atoms are otherwise free. A barrier is its top over the starting state. That top wasn't tested for a second unstable direction, so a lower way may lie beside it. The polarisation is half the charge that a reversal moves along c, by Berry phases. Those phases, and the images' and the reversed state's energies, are at (¼, ¼, ¼). The steepest slope is the field along c at which the band's own path would run downhill throughout. Nothing is relaxed in a field, so it only estimates the intrinsic coercive field. Real films switch by nuclei and moving walls, at lower fields. The free path holds no atoms, and its barrier depends on the cell's size. It was searched with PET-MAD, on which its way between the saddles rests. The other methods have only the saddle that is highest in the main one.", "known_errors": ["The checks against measurements give mean differences, for r²SCAN+rVV10 unless another method is named. Our marks were set beforehand. A value's is in brackets, and changes between compositions or stresses have to be within 50% of their size, with 80% going the right way.", "The polarisation by the tetragonal route, against spontaneous ones inferred from Y-doped HfO2 films: 12% off on 3 values (mark 20%). This met our marks.", "That polarisation, against √3 times the remanent one of (111) HfO2 films with Ce, Y or Zr: 2.1 times as large on 5 values (mark 20%); the changes are 46% off; 2 of 2 go the right way. This missed our marks. A remanent value counts only the part of a film that is polar and switches.", "The steepest slope of a uniform reversal's energy against its polarisation, on the route where it's least, against the coercive fields along c of (111) HfO2 films with Ce, Y or Zr: 7.7 times as large on 5 values (mark 50%). This missed our marks. Films switch by nuclei and moving walls.", "Barriers have no measured values. Other dopants weren't checked, nor the effects of vacancies or strain.", "VASP's r²SCAN+rVV10 differs by 4% on 22 barriers (of 74 meV per formula unit on average).", "In undoped crystals, on 24 barriers (of 106 meV per formula unit on average), the differences from the RPA are 5% for r²SCAN+rVV10, 7% for r²SCAN, 5% for PBEsol, 9% for LDA and 12% for HSE06.", "The free path is searched twice, the second time harder, and the lower sound one is kept. ", "Our DFT code warns that the Berry phases' mesh is coarse, but 2×2×4 k-points changed 15 polarisations by 0.3% at most.", "Another quasi-random arrangement of the dopants changed 48 uniform barriers by 11% on average, and 37 meV per formula unit at most."], "doubts": ["Some of these results are doubtful; see the notes after them."], "starting_state": {"r²SCAN+rVV10": {"a_b_c_A": [5.309, 5.103, 5.128], "angles_deg": [91.4, 91.5, 91.4], "volume_per_cation_site_A3": 34.69, "by_element": {"Gd": {"coordination": 6.4, "bond_A": 2.312, "bader_charge_e": 2.21}, "Hf": {"coordination": 6.6, "bond_A": 2.141, "bader_charge_e": 2.73}, "Zr": {"coordination": 6.5, "bond_A": 2.149, "bader_charge_e": 2.69}, "O": {"coordination": 3.3, "bond_A": 2.151, "bader_charge_e": -1.36}}, "mean_anion_shifts_from_fluorite_A": {"tetragonal_along_a": 0.354, "polar_along_c": 0.25, "antipolar_along_c": 0.251}, "mean_stress_in_the_plane_GPa": 6.3}, "gap_eV": {"r²SCAN+rVV10": 3.82, "HSE06": 4.92}}, "uniform_reversal": {"by the tetragonal structure": {"motion": "The threefold oxygens go back through their fluorite sites, and the same layers end polar.", "barrier_meV_per_formula_unit": {"r²SCAN+rVV10": 35.3, "r²SCAN": 30.7, "PBEsol": 33.1, "LDA": 32.7, "HSE06": 35.3}, "polarisation_uC_per_cm2": {"r²SCAN+rVV10": 43.2, "r²SCAN": 40.7, "PBEsol": 43.8, "LDA": 46.0}, "steepest_slope_as_a_field_there_and_back_MV_per_cm": {"r²SCAN+rVV10": [8.8, 6.4], "r²SCAN": [12.5, 5.8], "PBEsol": [9.1, 6.3], "LDA": [8.8, 6.5]}, "reversed_state's_energy_meV_per_formula_unit": {"r²SCAN+rVV10": 14.9, "r²SCAN": 14.2, "PBEsol": 13.2, "LDA": 12.9}, "r²SCAN+rVV10": {"tetragonal_minimum": "a distorted one, in which only 46% of the Hf and Zr that could have eight bonds keep them", "polarisation_normal_to_the_film_uC_per_cm2": 24.5, "anions'_mean_travel_against_the_cations_A": 0.488, "effective_charge_of_an_anion_over_that_travel_e": -1.95, "images": {"charge_switched_uC_per_cm2": [0.0, 6.5, 14.3, 23.3, 30.1, 36.5, 42.3, 48.5, 55.5, 63.4, 72.2, 79.7, 86.4], "energy_meV_per_formula_unit": [0.0, 6.3, 18.6, 23.3, 20.7, 14.7, 11.3, 17.2, 29.9, 35.1, 30.3, 20.4, 14.9], "largest_force_left_eV_per_A": 0.07}}, "top": {"r²SCAN+rVV10": {"a_b_c_A": [5.284, 5.117, 5.108], "angles_deg": [91.5, 92.0, 91.5], "volume_per_cation_site_A3": 34.48, "by_element": {"Gd": {"coordination": 6.8, "bond_A": 2.305, "bader_charge_e": 2.21}, "Hf": {"coordination": 6.1, "bond_A": 2.118, "bader_charge_e": 2.73}, "Zr": {"coordination": 6.3, "bond_A": 2.144, "bader_charge_e": 2.69}, "O": {"coordination": 3.2, "bond_A": 2.139, "bader_charge_e": -1.36}}, "mean_anion_shifts_from_fluorite_A": {"tetragonal_along_a": 0.311, "polar_along_c": -0.102, "antipolar_along_c": -0.102}, "mean_stress_in_the_plane_GPa": 3.4}, "gap_eV": {"r²SCAN+rVV10": 4.06, "HSE06": 5.17}}}, "with the layers changing roles": {"motion": "The spacer layers turn polar as the polar ones turn into spacers. Halfway is the Pbcn structure, or the tetragonal one where the antipolar shift vanishes.", "barrier_meV_per_formula_unit": null, "polarisation_uC_per_cm2": {"r²SCAN+rVV10": 42.3, "r²SCAN": 39.9, "PBEsol": 42.7, "LDA": 44.9}, "reversed_state's_energy_meV_per_formula_unit": {"r²SCAN+rVV10": 11.5, "r²SCAN": 9.0, "PBEsol": 10.6, "LDA": 13.3}, "no_field": "The r²SCAN+rVV10 band left this route.", "antipolar_shift_near_halfway_A": {"r²SCAN+rVV10": 0.07, "r²SCAN": 0.09, "PBEsol": 0.07, "LDA": 0.04}, "r²SCAN+rVV10": {"polarisation_normal_to_the_film_uC_per_cm2": 24.0, "anions'_mean_travel_against_the_cations_A": 0.477, "effective_charge_of_an_anion_over_that_travel_e": -1.95, "images": {"charge_switched_uC_per_cm2": [0.0, 7.0, 15.3, 27.5, 39.7, 27.4, 33.5, 40.5, 48.9, 59.0, 68.1, 77.3, 84.6], "energy_meV_per_formula_unit": [0.0, 5.5, 19.0, 27.9, 25.4, 27.9, 27.2, 25.1, 25.3, 28.2, 25.6, 17.2, 11.5], "largest_force_left_eV_per_A": 0.07}}, "top": {"r²SCAN+rVV10": {"a_b_c_A": [5.259, 5.131, 5.11], "angles_deg": [91.3, 92.2, 91.6], "volume_per_cation_site_A3": 34.43, "by_element": {"Gd": {"coordination": 6.8, "bond_A": 2.312, "bader_charge_e": 2.21}, "Hf": {"coordination": 6.2, "bond_A": 2.123, "bader_charge_e": 2.73}, "Zr": {"coordination": 6.3, "bond_A": 2.142, "bader_charge_e": 2.69}, "O": {"coordination": 3.2, "bond_A": 2.14, "bader_charge_e": -1.36}}, "mean_anion_shifts_from_fluorite_A": {"tetragonal_along_a": 0.302, "polar_along_c": -0.076, "antipolar_along_c": 0.097}, "mean_stress_in_the_plane_GPa": 3.2}, "gap_eV": {"r²SCAN+rVV10": 3.99, "HSE06": 5.11}}}, "across the cation planes": {"motion": "The threefold oxygens go on through a plane of cations, by the Pbcm structure. That moves charge the opposite way to the other two routes.", "barrier_meV_per_formula_unit": {"r²SCAN+rVV10": 155.6, "r²SCAN": 165.7, "PBEsol": 155.9, "LDA": 157.2, "HSE06": 182.3}, "polarisation_uC_per_cm2": {"r²SCAN+rVV10": 69.7, "r²SCAN": 71.4, "PBEsol": 69.6, "LDA": 69.4}, "steepest_slope_as_a_field_there_and_back_MV_per_cm": {"r²SCAN+rVV10": [18.6, 17.0], "r²SCAN": [18.7, 17.5], "PBEsol": [18.6, 17.3], "LDA": [19.8, 18.3]}, "reversed_state's_energy_meV_per_formula_unit": {"r²SCAN+rVV10": -1.9, "r²SCAN": -2.1, "PBEsol": -2.7, "LDA": -3.1}, "r²SCAN+rVV10": {"polarisation_normal_to_the_film_uC_per_cm2": 39.6, "anions'_mean_travel_against_the_cations_A": 0.757, "effective_charge_of_an_anion_over_that_travel_e": -2.02, "images": {"charge_switched_uC_per_cm2": [0.0, 8.2, 19.1, 32.0, 48.4, 67.3, 86.9, 104.3, 118.9, 130.8, 139.3], "energy_meV_per_formula_unit": [0.0, 8.4, 42.2, 92.2, 136.4, 155.2, 137.9, 96.7, 45.7, 8.6, -1.9], "largest_force_left_eV_per_A": 0.04}}, "top": {"r²SCAN+rVV10": {"a_b_c_A": [5.351, 5.045, 5.073], "angles_deg": [92.7, 91.6, 91.5], "volume_per_cation_site_A3": 34.17, "by_element": {"Gd": {"coordination": 6.3, "bond_A": 2.329, "bader_charge_e": 2.2}, "Hf": {"coordination": 6.1, "bond_A": 2.125, "bader_charge_e": 2.72}, "Zr": {"coordination": 5.9, "bond_A": 2.135, "bader_charge_e": 2.67}, "O": {"coordination": 3.1, "bond_A": 2.125, "bader_charge_e": -1.35}}, "mean_anion_shifts_from_fluorite_A": {"tetragonal_along_a": 0.344, "polar_along_c": 0.61, "antipolar_along_c": 0.608}, "mean_stress_in_the_plane_GPa": 7.3}, "gap_eV": {"r²SCAN+rVV10": 3.94, "HSE06": 4.97}}}}, "lowest_free_path_found": {"search": "PET-MAD relaxed 14 paths, towards 3 reversed states. The one that was kept, by its r²SCAN+rVV10 top, began as the route with the layers changing roles, taken as a moving front. It has 2 high summits in PET-MAD, of which r²SCAN+rVV10 refined 2.", "barrier_meV_per_formula_unit": {"r²SCAN+rVV10": 19.3, "r²SCAN": 16.8, "PBEsol": 16.9, "LDA": 15.4, "HSE06": 18.0}, "r²SCAN+rVV10": {"barrier_eV_per_cell": 0.62, "barrier_over_the_lowest_uniform_one": 0.55, "rows_of_oxygen_at_the_top": {"under a fifth of the way": 0, "on their way": 9, "over four fifths of the way": 7}}, "top": {"r²SCAN+rVV10": {"a_b_c_A": [5.258, 5.13, 5.114], "angles_deg": [91.3, 92.2, 91.6], "volume_per_cation_site_A3": 34.44, "by_element": {"Gd": {"coordination": 6.8, "bond_A": 2.321, "bader_charge_e": 2.21}, "Hf": {"coordination": 6.2, "bond_A": 2.121, "bader_charge_e": 2.73}, "Zr": {"coordination": 6.4, "bond_A": 2.143, "bader_charge_e": 2.69}, "O": {"coordination": 3.2, "bond_A": 2.14, "bader_charge_e": -1.36}}, "mean_anion_shifts_from_fluorite_A": {"tetragonal_along_a": 0.31, "polar_along_c": -0.102, "antipolar_along_c": 0.117}, "mean_stress_in_the_plane_GPa": 2.9}, "gap_eV": {"r²SCAN+rVV10": 4.13, "HSE06": 5.25}}}, "changes": {"from": "Hf0.5Zr0.5O2 with Gd on 6.25% of the cation sites and compensating vacancies on 1.56% of the O sites, as a (111) film at 0% biaxial strain", "the barrier to uniform reversal by the tetragonal structure, in meV per formula unit": {"r²SCAN+rVV10": -16.6, "r²SCAN": -20.9, "PBEsol": -15.4, "LDA": -12.0, "HSE06": -14.8, "methods_agree_on_the_sign": "yes"}, "the barrier to uniform reversal across the cation planes, in meV per formula unit": {"r²SCAN+rVV10": 11.6, "r²SCAN": 11.1, "PBEsol": 10.3, "LDA": 12.3, "HSE06": 11.1, "methods_agree_on_the_sign": "yes"}, "the barrier on the lowest free path found, in meV per formula unit": {"r²SCAN+rVV10": -21.2, "r²SCAN": -23.1, "PBEsol": -20.8, "LDA": -19.0, "HSE06": -20.1, "methods_agree_on_the_sign": "yes"}, "the polarisation that reverses by the tetragonal structure, in μC/cm²": {"r²SCAN+rVV10": -5.6, "r²SCAN": -6.3, "PBEsol": -5.5, "LDA": -5.1, "methods_agree_on_the_sign": "yes"}, "the polarisation that reverses across the cation planes, in μC/cm²": {"r²SCAN+rVV10": 3.7, "r²SCAN": 4.0, "PBEsol": 3.4, "LDA": 3.3, "methods_agree_on_the_sign": "yes"}}, "r²SCAN+rVV10_structure_at_the_top_by_the_tetragonal_structure": {"cell_A": [[10.566, -0.088, -0.178], [-0.182, 10.23, -0.178], [-0.182, -0.088, 10.214]], "fractional_positions": {"Gd": "0.9905 0.0061 0.0231; 0.2519 0.5038 0.2791", "Hf": "0.9939 0.0065 0.5261; 0.0004 0.2623 0.7724; 0.9892 0.5045 0.5291; 0.0185 0.7503 0.2766; 0.2465 0.2388 0.5280; 0.2428 0.7358 0.5255; 0.5170 0.2461 0.2827; 0.4965 0.2607 0.7800; 0.5106 0.5140 0.0180; 0.4985 0.5071 0.5265; 0.5145 0.7435 0.2723; 0.7564 0.9999 0.7634; 0.7381 0.2421 0.0231; 0.7470 0.2384 0.5265; 0.7345 0.7575 0.0149", "Zr": "0.0170 0.2451 0.2776; 0.9886 0.5108 0.0317; 0.0057 0.7540 0.7722; 0.2556 0.9979 0.2698; 0.2560 0.9951 0.7615; 0.2316 0.2382 0.0079; 0.2501 0.5022 0.7732; 0.2361 0.7476 0.0200; 0.4859 0.0126 0.0238; 0.4927 0.0069 0.5216; 0.5034 0.7582 0.7645; 0.7599 0.0038 0.2721; 0.7586 0.5006 0.2718; 0.7536 0.5010 0.7746; 0.7444 0.7413 0.5201", "O": "0.1486 0.1265 0.1494; 0.1056 0.1027 0.3927; 0.1467 0.1151 0.6412; 0.1005 0.1352 0.8882; 0.1019 0.3692 0.1334; 0.1649 0.3458 0.3908; 0.0908 0.3661 0.6332; 0.1526 0.3743 0.8834; 0.1417 0.6265 0.1414; 0.1040 0.6147 0.4038; 0.1434 0.6169 0.6501; 0.0930 0.6255 0.8971; 0.0966 0.8639 0.1405; 0.1816 0.8499 0.3758; 0.0925 0.8622 0.6243; 0.1573 0.8690 0.8771; 0.3922 0.1610 0.1435; 0.3575 0.1320 0.4031; 0.3985 0.1277 0.6531; 0.3436 0.1251 0.8955; 0.4204 0.3863 0.3780; 0.3452 0.3760 0.6463; 0.3968 0.3769 0.9126; 0.4008 0.6156 0.1451; 0.3696 0.6486 0.4061; 0.3926 0.6232 0.6489; 0.3480 0.6329 0.8970; 0.3318 0.9048 0.1083; 0.4286 0.9023 0.3517; 0.3448 0.8830 0.6177; 0.4102 0.8933 0.8646; 0.6400 0.1173 0.1456; 0.6111 0.1107 0.3958; 0.6465 0.1160 0.6433; 0.5899 0.1332 0.8976; 0.5766 0.3731 0.1426; 0.6737 0.3541 0.3834; 0.5907 0.3658 0.6388; 0.6491 0.3790 0.8940; 0.6527 0.6240 0.1426; 0.6064 0.6077 0.3928; 0.6456 0.6176 0.6434; 0.5972 0.6295 0.8892; 0.5745 0.8560 0.1128; 0.6740 0.8478 0.3632; 0.5899 0.8600 0.6158; 0.6555 0.8728 0.8706; 0.8832 0.1475 0.1494; 0.8594 0.1307 0.4012; 0.8975 0.1337 0.6452; 0.8389 0.1387 0.8879; 0.8321 0.3948 0.1203; 0.9206 0.3893 0.3743; 0.8427 0.3843 0.6320; 0.9051 0.3908 0.8789; 0.9001 0.6303 0.1633; 0.8554 0.6245 0.4095; 0.8926 0.6290 0.6554; 0.8429 0.6270 0.9114; 0.8306 0.8883 0.1291; 0.9226 0.8878 0.3750; 0.8409 0.8914 0.6193; 0.8953 0.8781 0.8670"}}, "notes_on_the_results": {"doubts": ["In r²SCAN+rVV10 the band with the layers changing roles doubles back, so its top (28.4 meV per formula unit) isn't counted as this route's barrier, and nor are the other methods'."]}, "run_times": ["tighter r²SCAN+rVV10 relaxations of the phases in our DFT code, 6 runs (95 atoms): 62 to 296 s each on 8 vCPUs (AMD EPYC, Intel Xeon).", "one route's r²SCAN+rVV10 relaxations and elastic bands in our DFT code, with starts and steps from PET-MAD, 5 runs (95 atoms): 863 to 1,988 s each on 8 vCPUs (Intel Xeon).", "a search for paths with PET-MAD, and its r²SCAN+rVV10 saddles in our DFT code, 2 runs (95 atoms): 1,578 to 1,658 s each on 16 vCPUs (Intel Xeon).", "r²SCAN+rVV10 single points in our DFT code, with a search for lower electronic states and Bader charges (95 atoms): 2,820 s on 8 vCPUs (Intel Xeon).", "the phases, bands and saddle relaxed again in r²SCAN, in our DFT code, with steps from PET-MAD (95 atoms): 4,471 s on 8 vCPUs (Intel Xeon).", "tighter r²SCAN relaxations of the phases in our DFT code (95 atoms): 339 s on 8 vCPUs (Intel Xeon).", "r²SCAN single points in our DFT code, with a search for lower electronic states (95 atoms): 1,619 s on 8 vCPUs (Intel Xeon).", "the phases, bands and saddle relaxed again in PBEsol, in our DFT code, with steps from PET-MAD (95 atoms): 2,635 s on 8 vCPUs (Intel Xeon).", "tighter PBEsol relaxations of the phases in our DFT code (95 atoms): 480 s on 8 vCPUs (Intel Xeon).", "PBEsol single points in our DFT code, with a search for lower electronic states (95 atoms): 700 s on 8 vCPUs (Intel Xeon).", "the phases, bands and saddle relaxed again in LDA, in our DFT code, with steps from PET-MAD (95 atoms): 2,956 s on 8 vCPUs (Intel Xeon).", "tighter LDA relaxations of the phases in our DFT code (95 atoms): 278 s on 8 vCPUs (Intel Xeon).", "LDA single points in our DFT code, with a search for lower electronic states (95 atoms): 640 s on 8 vCPUs (Intel Xeon).", "HSE06 single points in our DFT code, with a search for lower electronic states (95 atoms): 4,369 s on 16 vCPUs (AMD EPYC).", "r²SCAN+rVV10 single points in our DFT code, with a search for lower electronic states and Berry phases (95 atoms): 3,676 s on 8 vCPUs (Intel Xeon).", "r²SCAN single points in our DFT code, with a search for lower electronic states and Berry phases (95 atoms): 3,235 s on 8 vCPUs (Intel Xeon).", "PBEsol single points in our DFT code, with a search for lower electronic states and Berry phases (95 atoms): 2,132 s on 8 vCPUs (Intel Xeon).", "LDA single points in our DFT code, with a search for lower electronic states and Berry phases (95 atoms): 2,238 s on 8 vCPUs (Intel Xeon)."]}